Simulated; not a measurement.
{"formula": "Sc4CoPt3", "space_group": "Pmmm", "property": "plasma frequency and Fermi velocity", "method": {"name": "r²SCAN", "program": "The DFT code and BoltzTraP2 26.3.1", "known_error": "In our tests on 28 metals, its plasma frequencies missed the measured ones by 13% in the median and were mostly too high, most of all in the magnets Fe and FeSn, at 1.7 and 2.6 times the measured."}, "notes": ["BoltzTraP2 interpolated the bands from 6328 irreducible k-points. The sums over the Fermi surface are at 300 K, without spin–orbit coupling. The plasma frequency is Drude's, unscreened. All electrons are taken to have one mean free path λ, which isn't calculated. Correlations that make electrons heavier are left out.", "These are the figures of the magnetic order that is given, and can change much with that order.", "The remaining notes are on the crystal's structure and ground state.", "r²SCAN puts the magnetic metals Cr, Fe and Co too low in energy beside many of their compounds, so one that has been made can seem unstable, most of all where that element is among its competing phases.", "r²SCAN can give a metal moments that are too large, or that the real one lacks, and can choose the wrong order."], "structure": {"cell": {"a": 3.316, "b": 4.565, "c": 9.122}, "sites": [["Sc", "1a", 0, 0, 0], ["Sc", "1c", 0, 0, 0.5], ["Sc", "2r", 0, 0.5, 0.2436], ["Co", "1f", 0.5, 0.5, 0], ["Pt", "1h", 0.5, 0.5, 0.5], ["Pt", "2s", 0.5, 0, 0.2494]], "relaxed_in": "r²SCAN", "starting_structure": "a calculated one from the Alexandria database"}, "values": {"plasma_frequency_eV": 4.0, "rms_fermi_velocity_1e5_m_per_s": 5.81, "resistivity_times_mean_free_path_1e-16_ohm_m2": 19.2, "lowest_plasma_frequency_eV": 1.77, "highest_plasma_frequency_eV": 6.01, "resistivity_times_mean_free_path_along_best_axis_1e-16_ohm_m2": 9.26, "resistivity_times_mean_free_path_along_worst_axis_1e-16_ohm_m2": 68.7}, "ground_state": {"method": "r²SCAN", "program": "dft", "energy_above_hull_meV_per_atom": 8, "magnetic_order": "antiferromagnetic"}, "notes_on_the_results": {"notes": ["The plasma frequency is 6.01 eV along a, 2.95 along b and 1.77 along c, with a root mean square of 4.00. On their own k-mesh, these sums have 0.31 states per eV and atom at the Fermi level.", "The resistivity times λ is 9.26 × 10⁻¹⁶ Ω m² along a, 29.3 along b and 68.7 along c, with a harmonic mean of 19.2."]}, "run_times": {"this_property": ["r²SCAN single point with band energies, 35 runs (16 atoms, 320 k-points, spin-polarised): from 44 s (bands at 66 k-points) to 2.0 min (bands at 372 k-points) on 16 vCPUs (AMD EPYC), summing to 46 min.", "BoltzTraP2, band interpolation and Boltzmann transport, 5 runs (16 atoms, 26 bands): from 7 s (154 irreducible k-points) to 50 s (2,320 irreducible k-points) on 4 vCPUs, summing to 94 s.", "BoltzTraP2, band interpolation and Boltzmann transport (16 atoms, 26 bands, 6,328 irreducible k-points): 4.0 min on 32 vCPUs (AMD EPYC).", "Together these used 15 vCPU-hours."]}}